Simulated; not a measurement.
{"film": "amorphous InGaZnO₄ of low density (5.53 g/cm³)", "defect": "one added H", "method": "Plane-wave PAW DFT in VASP 6.6.1, with the potentials In_d, Ga_d_GW, Zn, O and H, at 450 eV, in a periodic amorphous cell of about 72 metal atoms, made self-consistent at the one k-point (¼, ¼, ¼). Each run begins with a rough one in PBEsol, which in a charged cell gives a BRMIX warning, as it starts from neutral atoms. Every run is a single point at a structure that r²SCAN relaxed in our DFT code, in a cell that a learned potential had quenched. A defect's structure is a minimum from a search about one site. It needn't be the lowest there, nor its charge the stable one. The cell has one defect for about 100 O, and a uniform background cancels any charge. Its O are matched to the perfect film's by the least movement, which also names any vacant site, and a distance from the defect is from the nearest of that site and its H. The O K edge is the absorption of X-rays by one O's 1s electron, in the dipole approximation, as the mean of three polarisations. The cell is made self-consistent, without spin, with a whole 1s electron or half of one taken from that O and from the cell, in the meta-GGA r²SCAN or LAK. With that density held, the empty levels are found at four special k-points. A line's energy is its level, plus the cost in total energy of the whole hole in the same functional, plus one constant for each method, which puts crystalline ZnO's highest peak at 537.6 eV, the median of seven published spectra, which span 1.1 eV. Lines are Gaussians, 1 eV wide at half height, and there are no vibrations or excitations of a second electron. Everything is for 528 to 548 eV. The edge is where the cross-section first reaches 0.25 Mb, the mean energy is weighted by it, and a peak is a maximum that stands out by 3% of the highest. An initial-state shift is the depth of r²SCAN's 1s level with no hole, less the mean in the perfect cell. For that, the levels of the half of the atoms that lie furthest from the defect are aligned with the perfect cell's. The O is the hydroxyl's, or at a vacancy the one within 4 Å whose level the vacancy changes most, up or down. It's compared with the O at the same site of the perfect film. A film's spectrum would be the mean over all its O. The initial-state shifts aren't corrected for the charged defect's periodic images or background. In, Ga and Zn count as bonded to O within 2.65, 2.35 and 2.5 Å, and to H within 2.45, 2.2 and 2.25, and H to O within 1.3.", "film's_making": "The film is modelled by 8 cubic, periodic and stoichiometric cells of 168 atoms, with no surface and no hydrogen of their own. A learned potential cooled each from a melt, at 10 K/ps from 1,900 to 700 K, in a swollen box that it then released, which left it less dense, with wider voids. r²SCAN relaxed the cells to zero pressure, though a cube keeps a shear stress of about 1 GPa, and aged them: it put a vacancy (neutral, and +2) or a proton at each O, or a hydride beside each metal atom, relaxed, undid that and relaxed again, and kept any form that was over 0.04 eV lower with no O–O or metal–metal bond. A wider search can still find lower ones. A sputtered or ALD film isn't made so, and its structure may differ.", "known_errors": "At three sites in r²SCAN with a whole hole, a 3×3×3 mesh in place of the four k-points changed the cross-section by 1% on average, and moved the edge and peaks by at most 0.1 eV, though a faint peak can come or go. No larger cell was tried, and no second code has repeated a spectrum.", "lab_check": "Six measured peaks of crystalline β-Ga₂O₃, In₂O₃ and Mg(OH)₂ were compared with our nearest ones. On the scale that we had fixed beforehand, from the highest peaks of ZnO and MgO, r²SCAN's with a whole hole were 1.0 eV off on average, or 30% of the peaks' spacing, which misses our bar of 15%. That matched different peaks of MgO, so after seeing the spectra we set the scale here on ZnO alone. On it the miss is 0.5 eV (15%) with a whole hole in either functional, which is no fresh test. Half a hole does as well on the oxides, but gives no separate first peak in the hydroxide. The heights weren't checked, and we found no measured spectrum of a film like these or of a defect.", "series": "O K edges: added H atoms in amorphous InGaZnO₄ of low density (5.53 g/cm³)", "cell": {"name": "cell 7, site 152", "atoms_with_no_defect": "In24 Ga24 Zn24 O96", "side_Å": 13.14, "film's_density_g/cm³": 5.53}, "charge": "+1", "hydrogen_is": "a hydroxyl", "atoms_within_4_Å_of_the_defect_or_described_below,_by_their_numbers_in_this_cell,_xyz_in_Å": "H 168: 0.00 0.00 0.00; O 145: 0.87 -0.38 -0.23; O 158: -1.68 1.20 1.16; In 2: 2.19 1.22 -0.70; In 10: 1.65 -1.67 1.28; O 144: 0.18 -0.78 2.60; Zn 66: -1.67 -0.50 2.22; Zn 56: -0.59 2.70 1.06; O 107: 0.25 -1.02 -2.81; O 129: 1.10 2.85 0.07; In 12: 0.29 -2.65 -1.60; O 152: -1.76 -2.72 -1.03; O 142: 0.60 -3.33 0.46; O 111: 2.61 1.24 1.86; O 104: -2.47 -2.07 1.45; Zn 48: 1.11 1.01 3.22; O 151: 1.86 1.67 -2.77; O 113: -1.76 1.09 -3.15; Zn 55: -3.49 -1.59 -0.33; Zn 50: -1.37 -3.56 0.73; Ga 42: -1.29 -0.53 -3.70; O 120: 3.35 -0.45 -2.08", "O": "atom 145", "is": "a hydroxyl's O", "neighbours_(and_how_many_O_each_metal_has)": "In at 2.13 Å (6 O), In at 2.13 Å (5 O); H at 0.972 Å", "from_the_defect_Å": 0.97, "in_the_perfect_film": "In at 2.06 Å (5 O), In at 2.07 Å (5 O), In at 2.23 Å (6 O)", "moved_from_there_Å": 0.67, "initial-state_shift_in_r²SCAN_eV": 1.23, "of_which_the_change_from_the_perfect_film_eV": 1.34, "absorption_in_the_perfect_film": {"cross-section_in_Mb_at_every_0.5_eV_from_528_eV": {"r²SCAN, whole hole": "0.00 0.00 0.00 0.00 0.02 0.07 0.15 0.30 0.56 0.87 1.05 0.99 0.92 0.81 0.59 0.52 0.60 0.74 0.78 0.72 0.60 0.48 0.46 0.48 0.44 0.38 0.38 0.39 0.38 0.35 0.33 0.31 0.29 0.29 0.32 0.35 0.37 0.37 0.38 0.41 0.44", "r²SCAN, half a hole": "0.00 0.00 0.00 0.01 0.04 0.09 0.17 0.32 0.53 0.79 1.00 1.12 1.13 0.89 0.67 0.68 0.83 0.91 0.93 0.89 0.75 0.66 0.67 0.63 0.52 0.48 0.49 0.48 0.45 0.41 0.39 0.35 0.33 0.35 0.37 0.40 0.40 0.40 0.41 0.43 0.48", "LAK, whole hole": "0.00 0.00 0.00 0.00 0.02 0.08 0.16 0.30 0.57 0.87 1.02 0.99 0.96 0.83 0.59 0.49 0.58 0.69 0.72 0.66 0.55 0.45 0.44 0.46 0.42 0.38 0.38 0.39 0.37 0.35 0.32 0.31 0.30 0.30 0.32 0.34 0.36 0.36 0.37 0.41 0.43"}, "peaks_in_eV_(and_Mb)": {"r²SCAN, whole hole": "533.1 (1.05), 536.9 (0.78)", "r²SCAN, half a hole": "533.8 (1.15), 537.0 (0.93)", "LAK, whole hole": "533.1 (1.02), 536.9 (0.72)"}, "edge_eV": {"r²SCAN, whole hole": 531.38, "r²SCAN, half a hole": 531.28, "LAK, whole hole": 531.36}, "mean_energy_eV": {"r²SCAN, whole hole": 538.12, "r²SCAN, half a hole": 538.19, "LAK, whole hole": 538.08}}, "absorption_with_the_defect": {"cross-section_in_Mb_at_every_0.5_eV_from_528_eV": {"r²SCAN, whole hole": "0.00 0.00 0.00 0.00 0.00 0.00 0.00 0.00 0.01 0.03 0.08 0.20 0.46 0.99 1.52 1.69 1.43 0.94 0.65 0.61 0.72 0.87 0.83 0.67 0.59 0.55 0.52 0.53 0.54 0.53 0.47 0.39 0.34 0.33 0.33 0.34 0.35 0.35 0.35 0.35 0.38", "r²SCAN, half a hole": "0.00 0.00 0.00 0.00 0.00 0.00 0.00 0.00 0.01 0.04 0.09 0.18 0.36 0.65 0.93 1.06 1.11 1.03 0.90 0.83 0.98 1.11 1.01 0.87 0.81 0.76 0.73 0.74 0.75 0.72 0.61 0.51 0.46 0.42 0.40 0.40 0.41 0.39 0.38 0.40 0.43", "LAK, whole hole": "0.00 0.00 0.00 0.00 0.00 0.00 0.00 0.00 0.01 0.04 0.09 0.20 0.47 1.06 1.64 1.72 1.36 0.89 0.61 0.57 0.69 0.84 0.80 0.63 0.53 0.50 0.49 0.51 0.54 0.53 0.47 0.40 0.34 0.33 0.34 0.34 0.34 0.34 0.34 0.34 0.36"}, "peaks_in_eV_(and_Mb)": {"r²SCAN, whole hole": "535.4 (1.69), 538.6 (0.88)", "r²SCAN, half a hole": "535.9 (1.11), 538.5 (1.11)", "LAK, whole hole": "535.3 (1.76), 538.6 (0.85)"}, "edge_eV": {"r²SCAN, whole hole": 533.65, "r²SCAN, half a hole": 533.73, "LAK, whole hole": 533.64}, "mean_energy_eV": {"r²SCAN, whole hole": 539.05, "r²SCAN, half a hole": 539.72, "LAK, whole hole": 539.0}}, "change_from_the_perfect_film_eV": {"edge": {"r²SCAN, whole hole": 2.27, "r²SCAN, half a hole": 2.45, "LAK, whole hole": 2.28}, "mean energy": {"r²SCAN, whole hole": 0.94, "r²SCAN, half a hole": 1.53, "LAK, whole hole": 0.91}}, "run_times": ["r²SCAN ground state, with core levels and field gradients, in VASP, 2 runs (168 to 169 atoms): 681 to 983 s each on 16 vCPUs (AMD EPYC, Intel Xeon).", "r²SCAN single point with a core hole, and its absorption at that density, in VASP, 2 runs (168 to 169 atoms): 2,331 to 2,333 s each on 16 vCPUs (AMD EPYC, Intel Xeon).", "r²SCAN single point with half a core hole, and its absorption at that density, in VASP, 2 runs (168 to 169 atoms): 2,091 to 3,104 s each on 16 vCPUs (AMD EPYC, Intel Xeon).", "LAK single point with a core hole, and its absorption at that density, in VASP, 2 runs (168 to 169 atoms): 3,038 to 3,718 s each on 16 vCPUs (Intel Xeon).", "LAK ground state, with core levels and field gradients, in VASP, 2 runs (168 to 169 atoms): 669 to 753 s each on 16 vCPUs (Intel Xeon)."]}